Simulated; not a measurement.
{"formula": "BaCoGa2", "space_group": "Cmcm", "property": "magnetocrystalline anisotropy and orbital moments", "method": {"name": "r²SCAN with spin–orbit coupling, in the projected form, by second variation, summed by tetrahedra", "program": "dft", "known_error": "On 20 ferromagnetic metals in our tests, given their measured structures and orders, it had the measured easy direction for 16 and the anisotropy constant within a factor of two for 10, but another order can reverse its sign. r²SCAN has no unique form for spins that can tilt. On 60 random magnets with small cells, in the DFT code but with smearing, older PAW data and coarser k-meshes, the spin–orbit part in its multicollinear form, which we trust less, differed from the projected form's by a median of 21%, and had the other sign for 6. In the projected form, second variation came within 10% of self-consistent runs for 56 of the 58 of those that had both."}, "notes": ["The anisotropy is for 0 K, and includes the dipolar energy. We haven't tested the orbital moments against measurements.", "The remaining notes are on the crystal's structure and ground state.", "r²SCAN puts the magnetic metals Cr, Fe and Co too low in energy beside many of their compounds, so one that has been made can seem unstable, most of all where that element is among its competing phases."], "caution": "The crystal's structure or ground state is in some doubt; see the notes after the results.", "structure": {"cell": {"a": 4.071, "b": 12.274, "c": 7.264}, "sites": [["Ba", "4c", 0, 0.0441, 0.25], ["Co", "4c", 0, 0.7659, 0.25], ["Ga", "8f", 0, 0.3144, 0.0649]], "relaxed_in": "r²SCAN", "starting_structure": "a calculated one from the Alexandria database"}, "values": {"anisotropy_constant_MJ_per_m3": 0.18, "anisotropy_energy_meV_per_magnetic_atom": 0.1, "easy_axis": "c", "hard_axis": "b", "direction_is_clear_of_the_k_point_error": true, "orbital_moments_μB": {"spins along c": {"Ba": -0.003, "Co": 0.098}, "spins along a": {"Ba": -0.001, "Co": 0.09}}}, "ground_state": {"method": "r²SCAN", "program": "dft", "energy_above_hull_meV_per_atom": 159, "magnetic_order": "antiferromagnetic"}, "notes_on_the_results": {"notes": ["In the calculated order, spins are parallel out to 4.07 Å, and opposed in all of the Co–Co pairs at 4.18 Å. The real crystal's pattern can be another.", "Spin–orbit coupling is added to the collinear state by second variation. In r²SCAN the spin moments within atomic spheres are Co ±1.58 μB.", "The easiest direction is c. Spins along a cost 0.103 meV per magnetic atom more, and along b, the hardest, 0.116. The barrier between the first two is K = 0.182 MJ/m³, to within about 0.045 from the k-points and how they are summed.", "In meV per magnetic atom, the energy along a less that along c is made of +0.120 from spin–orbit coupling in second variation with smearing, −0.008 from removing the smearing and −0.008 from the dipolar fields between the atoms (without a sample's shape). Half the change in each element's spin–orbit energy is Ba +0.013, Co +0.108, Ga −0.005. That splits what two elements cause together equally between them, and would add up to the first part if second order were exact.", "Orbital moments are means over a site's atoms, projected on orthogonalised (Löwdin) atomic orbitals, in second variation, and positive where parallel to the atom's spin.", "The dipolar part is summed over the spin density of the run without spin–orbit coupling. It leaves out each atom's field on itself, taking an atom to be all the points that lie nearest to it. With touching spheres as the atoms, it would be −0.009 meV per magnetic atom, in place of −0.008.", "In its projected form, r²SCAN sees the spin density only along the direction that is being tested, so a tilt of the spins away from that direction has no exchange field.", "The finest k-mesh has 7,290 points. The directions' energies are summed on it by tetrahedra, which have no smearing but converge more slowly with the k-mesh. The density, the spin and orbital moments and the elements' shares have a Gaussian smearing of 0.1 eV. The PAW data and the cutoff, of 561 eV, are the defaults of the DFT code.", "The remaining notes are on the crystal's structure and ground state.", "Only some starts reach its moments, and DFT often gives such a metal moments that the real one lacks, so this one's may not be real."]}, "run_times": {"this_property": ["r²SCAN single point (8 atoms, 270 k-points, spin-polarised): 97 s on 4 vCPUs (Intel Xeon).", "NumPy and SciPy, dipolar sum over the spin density: 8 s on 4 vCPUs (Intel Xeon).", "r²SCAN single point with force-theorem magnetic anisotropy, continued from the converged state, 2 runs (8 atoms, 270 k-points, spin-polarised): 14 min (2,160-point k-mesh for the non-self-consistent bands) and 33 min (7,290-point k-mesh for the non-self-consistent bands) on 4 vCPUs (Intel Xeon).", "Together these used 3.2 vCPU-hours."]}}